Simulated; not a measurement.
{"formula": "InZr3F15", "space_group": "R-3c", "property": "effective masses", "method": {"name": "r²SCAN without spin–orbit coupling or phonons, as the bare bands' conductivity masses, averaged over each edge's carriers at 300 K", "program": "The DFT code and BoltzTraP2 26.3.1"}, "notes": ["A carrier's mass is the harmonic mean over directions.", "The distance to the next band is the least at one k-point, among the states within 0.1 eV of the edge.", "The remaining notes are on the crystal's structure and ground state.", "The gap of a halide in r²SCAN is typically 25 to 35% too narrow, by our tests."], "caution": "Some of these results are doubtful; see the notes after them.", "values": {"electron_mass_mₑ": 10, "electron_masses_by_direction_mₑ": {"in the ab plane": 31, "along c": 4.3}, "electron_density_of_states_mass_mₑ": 14, "effective_density_of_conduction_states_at_300_K_per_cm3": 1.3e+21, "conduction_bottom_at": "Γ", "distance_to_the_next_conduction_band_eV": 0.0, "hole_mass_mₑ": 20, "hole_masses_by_direction_mₑ": {"in the ab plane": 18, "along c": 28}, "hole_density_of_states_mass_mₑ": 21, "effective_density_of_valence_states_at_300_K_per_cm3": 2.4e+21, "valence_top_at": "Γ", "distance_to_the_next_valence_band_eV": 0.0}, "structure": {"cell": {"a": 12.125, "c": 11.135}, "sites": [["In", "6a", 0, 0, 0.25], ["Zr", "18e", 0.4304, 0, 0.25], ["F", "18e", 0.7119, 0, 0.25], ["F", "36f", 0.0513, 0.4753, 0.6236], ["F", "36f", 0.0761, 0.1593, 0.1393]], "relaxed_in": "r²SCAN", "starting_structure": "a calculated one from the Materials Project"}, "ground_state": {"method": "r²SCAN", "program": "dft", "energy_above_hull_meV_per_atom": 0, "magnetic_order": "none"}, "notes_on_the_results": {"notes": ["Two bands meet at the valence top, to within 5 meV."], "on_the_method": {"known_error": "We have no test on bands as narrow as its electrons' and holes', whose masses depend strongly on the functional, and whose real carriers often hop as small polarons."}}, "run_times": {"this_property": ["r²SCAN single point with band energies, 5 runs (38 atoms, 3×3×3 k-mesh): from 14 s (bands at 23 k-points) to 68 s (bands at 320 k-points) on 16 vCPUs (AMD EPYC), summing to 3.5 min.", "r²SCAN single point with band energies (38 atoms, 3×3×3 k-mesh, bands at 1 k-point): 14 s on 4 vCPUs (AMD EPYC).", "BoltzTraP2, band interpolation and Boltzmann transport (38 atoms, 25 bands, 211 irreducible k-points): 10 s on 4 vCPUs (AMD EPYC).", "Together these used 57 vCPU-minutes."]}}